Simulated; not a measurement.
{"step": "CH3C(O)2CHC(CH3)O* + O* → CH3C(O)2CHC(CH2)O* + OH*", "face": "Ir(100)", "about": "Part of a network of reactions for the thermal atomic layer deposition of Ir on itself. The slab was cut from the crystal at rev-vdW-DF2's lattice (a = 3.859 Å), and is 7.7 Å thick, with its lowest 60% of atoms held. In rev-vdW-DF2 its surface energy is 22% above that of the lowest face that was tried, (111). In rev-vdW-DF2's tests of this slab with Cl, CO and an adatom, a finer k-mesh than the energies' moved an energy of adsorption by up to 0.009 eV (0.5%), a wider cell (where the site was the same) by 0.02 eV (0.9%), and more held layers by 0.06 eV (3.3%), where the percentages are of those energies' mean size. This face is as it was cut. A real clean Ir(100) takes on a denser, nearly hexagonal top layer, which many adsorbates undo, and which wasn't calculated.", "method": "Plane-wave PAW DFT in our DFT code. rev-vdW-DF2 made the structures and vibrations, from starts that learned potentials proposed, and r²SCAN+rVV10, optB88-vdW and RPBE are single points on those structures. optB88-vdW is close kin to rev-vdW-DF2, so their agreement shows little, and RPBE has no dispersion, so it binds large fragments too weakly. A star marks what is adsorbed. Each fragment is alone in its cell on a clean face, where a film that grows is crowded and rough. Energies are electronic, with no zero-point energy unless they say so. The slab is Ir80, with its lowest 48 atoms held, in a cell of 1.19 nm² by 25 Å, with a dipole correction. Its k-mesh is 2×2 shifted for structures and 3×3 shifted for energies, which are extrapolated from a Gaussian smearing of 0.2 eV. Each energy had a search for lower electronic states. rev-vdW-DF2's also tested for a magnet, and the other methods have spin only where it found one. Wavenumbers are with the slab held still, so by the reduced mass the stretch of a bond to one of its atoms is too low, by up to about half where that atom is much the lighter. Reactants and products are each at their lowest found, and apart, from runs that aren't among those timed here. Atoms count as bonded within 1.22 times the sum of their covalent radii plus 0.1 Å, and hollows of different stacking aren't told apart.", "search": "The learned potential PET-MAD began 18 scans and 40 guesses with the bonds half made, and refined the lowest, which it also tried at 24 other places. Another learned potential climbed from 32 copies of the lowest tops. DFT tried 4 of the lowest paths, and a lower one may exist. Moves between sites and conformers are taken to be faster than the step. One calculator jumped between all these structures, which is the likely cause of any warning on its trajectory's energy.", "known_errors": ["Against 15 barriers of small molecules on Ru, Rh, Ir and NiAl, derived from measurements (three are those of functionals that match molecular beams, one of them RPBE), the mean absolute error was 0.41 eV (46% of the mean size) in rev-vdW-DF2, 0.50 (55%) in r²SCAN+rVV10, 0.35 (39%) in optB88-vdW and 0.16 (18%) in RPBE. On average rev-vdW-DF2 put the 7 from the gas 0.56 eV (77%) too low, the 5 splittings on the surface 0.29 eV (31%) too low and the 3 recombinations 0.28 eV (22%) too high. In rev-vdW-DF2, 29 differences between them of over 0.2 eV (0.87 on average) were 58% off, and 86% had the right sign. So rev-vdW-DF2 missed our pass mark (0.2 eV and 25%, with differences under 50% off and 85% right in sign). RPBE met it. Trends between faces are barely tested. No measured case had a halogen, a precursor or a large ligand, or was on Mo or a silicide.", "A random 162 steps were searched again on PET-MAD alone, about three times as hard and from another seed. In rev-vdW-DF2 its top was over 0.1 eV lower (about 14% of a typical barrier) in 24, and that much higher in 11. Only 10 of the lower ones were converged saddles that lead to the products, and those were at most 0.5 eV lower.", "As a test of the program alone, VASP made r²SCAN+rVV10 single points on the same structures for 1099 steps of smaller fragments without spin. Its barriers differed from our DFT code's by a mean 0.004 eV (0.6% of their mean size), and by at most 0.03."], "outcome": "The top is a saddle that was converged on DFT's forces, with a negative curvature along its mode. DFT relaxations from its two sides gave the structures before and after it. Those could stop at 0.05 eV/Å, so either may be a shelf and no true minimum.", "top_above_the_reactants_eV": {"rev-vdW-DF2": 0.89, "r²SCAN+rVV10": 0.98, "optB88-vdW": 0.87, "RPBE": 0.73, "range": "0.25 eV, 29% of their mean size (0.11 eV without RPBE)"}, "reaction_energy_eV": {"rev-vdW-DF2": -0.71, "r²SCAN+rVV10": -0.86, "optB88-vdW": -0.67, "RPBE": -0.67, "range": "0.19 eV, 26% of their mean size (0.19 eV without RPBE)", "signs": "agree"}, "rates": {"about": "By transition-state theory, at kT/h over the highest in free energy of the top and the two sides, with no tunnelling, diffusion or count of equivalent paths. Where two fragments meet, a constant is per site, and is to be multiplied by both coverages. The adsorbate's atoms vibrate harmonically on a rigid slab, with imaginary modes and those under 50 cm⁻¹ raised to that, which understates the entropy of what is loosely bound.", "°C": [200, 300, 400], "forward": {"rev-vdW-DF2_zero_point_change_to_the_top_eV": -0.13, "rev-vdW-DF2_prefactor_over_the_top_at_300_°C_per_s": "1.1e+13", "log10_rate_constant_per_s": {"rev-vdW-DF2": [4.9, 6.3, 7.4], "r²SCAN+rVV10": [4.0, 5.6, 6.7], "optB88-vdW": [5.2, 6.6, 7.6], "RPBE": [6.6, 7.7, 8.6], "range": [2.6, 2.1, 1.9], "range_without_RPBE": [1.2, 1.0, 0.9]}}, "backward": {"rev-vdW-DF2_zero_point_change_to_the_top_eV": -0.15, "rev-vdW-DF2_prefactor_over_the_top_at_300_°C_per_s": "1.5e+13", "log10_rate_constant_per_s": {"rev-vdW-DF2": [-2.4, 0.4, 2.3], "r²SCAN+rVV10": [-4.9, -1.7, 0.5], "optB88-vdW": [-1.7, 1.0, 2.8], "RPBE": [-0.3, 2.1, 3.8], "range": [4.6, 3.8, 3.3], "range_without_RPBE": [3.2, 2.7, 2.3]}}}, "in_rev-vdW-DF2": {"apart": {"CH3C(O)2CHC(CH3)O*": "C to 1 Ir (×2); O to 2 Ir (×2); O to 1 Ir", "O*": "O to 2 Ir", "CH3C(O)2CHC(CH2)O*": "C to 1 Ir (×2); O to 2 Ir (×2); O to 1 Ir", "OH*": "O to 2 Ir"}, "along_the_path": {"before": {"eV_against_the_top_on_the_structures_mesh": -0.68, "parting_C1–H3_Å": 1.1, "forming_H3–O16_Å": 2.9, "bonded": "O to 1 Ir (×2); C to 1 Ir; O to 2 Ir (×2)"}, "top": {"eV_against_the_top_on_the_structures_mesh": 0.0, "parting_C1–H3_Å": 1.38, "forming_H3–O16_Å": 1.23, "bonded": "O to 1 Ir (×2); C to 1 Ir; O to 2 Ir (×2)"}, "after": {"eV_against_the_top_on_the_structures_mesh": -0.19, "parting_C1–H3_Å": 2.04, "forming_H3–O16_Å": 1.0, "bonded": "O to 1 Ir (×2); C to 1 Ir; O to 2 Ir (×2)"}}, "at_the_top": {"bonds_to_the_slab_Å": {"O6–Ir(s)": [2.09], "C7–Ir(s)": [2.08], "O14–Ir(s)": [1.98], "O15–Ir(s)": [2.11, 2.13], "O16–Ir(s)": [2.0, 2.03]}, "own_bonds_Å": {"C1–H3": 1.38, "C1–C5": 1.41, "C5–O6": 1.31, "C5–C7": 1.51, "C7–C9": 1.55, "C9–C10": 1.52, "C9–O14": 1.37, "C9–O15": 1.53, "H3–O16": 1.23}, "bader_charge_e": -1.76, "bader_charges_e": {"C1": -0.15, "C5": 0.7, "O6": -1.04, "C7": -0.12, "C9": 0.91, "C10": 0.04, "O14": -0.97, "O15": -0.86, "O16": -0.88}, "work_function_eV": {"clean": 5.81, "with_it": 5.08}, "d_band_centre_of_the_bonded_atoms_when_clean_eV": -2.02, "largest_move_of_a_slab_atom_Å": 0.12, "wavenumbers_cm-1": "1149i 101 134 156 182 200 209 222 261 316 338 354 366 373 416 476 501 536 571 614 627 658 682 689 800 900 928 942 992 1023 1034 1114 1130 1177 1244 1255 1275 1345 1370 1422 1428 1471 2957 2973 3023 3035 3043 3117", "structure_Å": "C1 0.00 0.00 3.45; H2 0.32 0.84 4.07; H3 0.92 -0.01 2.43; H4 0.12 -1.00 3.87; C5 -1.07 0.19 2.56; O6 -1.67 -0.87 2.08; C7 -1.32 1.59 2.04; H8 -0.50 2.22 2.42; C9 -2.63 2.34 2.35; C10 -2.76 2.74 3.81; H11 -1.90 3.36 4.12; H12 -2.80 1.84 4.44; H13 -3.69 3.32 3.95; O14 -3.74 1.63 1.98; O15 -2.57 3.67 1.60; O16 1.72 -0.04 1.49; Ir(s) -1.23 -1.38 0.10; Ir(s) -1.15 1.36 -0.03; Ir(s) -3.95 1.29 0.04; Ir(s) -3.96 4.08 0.07; Ir(s) -1.15 4.05 0.06; Ir(s) 1.57 -1.47 0.09; Ir(s) 1.57 1.40 0.06"}}, "run_times": ["a search for a fragment's poses with the learned potential PET-MAD (95 atoms): 919 s on 16 vCPUs (AMD EPYC).", "a search for a step's saddles with the learned potential PET-MAD (96 atoms): 1,264 s on 16 vCPUs (Intel Xeon).", "rev-vdW-DF2 search for a saddle and its ends in our DFT code, with the learned potential PET-MAD choosing the steps, 2 runs (96 atoms): 534 to 1,371 s each on 16 vCPUs (AMD EPYC).", "rev-vdW-DF2 relaxation of a slab in our DFT code (80 atoms): 58 s on 16 vCPUs (Intel Xeon).", "rev-vdW-DF2 single point on a slab in our DFT code, with a search for lower electronic states, 3 runs (80 to 96 atoms): 29 to 641 s each on 16 vCPUs (AMD EPYC).", "r²SCAN+rVV10 single point on a slab in our DFT code, with a search for lower electronic states, 2 runs (80 to 96 atoms): 193 to 406 s each on 16 vCPUs (AMD EPYC).", "optB88-vdW single point on a slab in our DFT code, with a search for lower electronic states, 2 runs (80 to 96 atoms): 49 to 81 s each on 16 vCPUs (AMD EPYC).", "RPBE single point on a slab in our DFT code, with a search for lower electronic states, 2 runs (80 to 96 atoms): 56 to 117 s each on 16 vCPUs (AMD EPYC, Intel Xeon).", "searches for saddles and their ends with a learned potential, and not DFT (96 atoms): 15 s on one shared H100.", "rev-vdW-DF2 force constants of an adsorbate by finite differences in our DFT code, 3 runs (96 atoms): 993 to 1,584 s each on 16 vCPUs (Intel Xeon)."]}